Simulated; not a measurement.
{"film": "Mo", "face": "Mo(110)", "precursor": "MoOF4", "co_reactants": ["HCOOH"], "about": "A calculated cycle of thermal atomic layer deposition (ALD), in growth on one face of the film itself, so it says nothing of nucleation on another material. Its values are calculated, and use a measurement only where they say so. The precursor and the process may never have been tried, and volatility wasn't calculated. * marks an adsorbed species, (g) a gas and (s) a solid. Formulas show which atoms are joined, and no multiple bonds.", "caveat": "In rev-vdW-DF2's tests of this slab with Cl, CO and an adatom, a finer k-mesh than the energies' moved an energy of adsorption by up to 0.03 eV (1.5%), a wider cell (where the site was the same) by 0.02 eV (0.8%), and more held layers by 0.02 eV (0.9%), where the percentages are of those energies' mean size.", "series": ["Thermal ALD on Mo(110) with HCOOH, in which the metal's precursor changes", "Thermal ALD on Mo(110) from MoOF4, in which the co-reactant changes", "Thermal ALD from MoOF4 and HCOOH, in which the film or its face changes"], "conditions": "MoOF4 at 10 Pa for 2 s, then HCOOH at 100 Pa for 10 s, each followed by 5 s in vacuum.", "method": {"slab": "The slab was cut from the crystal at rev-vdW-DF2's lattice (a = 3.149 Å), and is 6.7 Å thick, with its lowest 50% of atoms held.", "dft": "Plane-wave PAW DFT in our DFT code. Each adsorbed fragment and each step was calculated alone on a slab about 11 to 14 Å wide. Learned potentials proposed poses and paths, and rev-vdW-DF2 gave the structures and the adsorbates' harmonic vibrations. r²SCAN+rVV10, optB88-vdW and RPBE are single points on those. optB88-vdW is close kin to rev-vdW-DF2, so their agreement shows little. RPBE has no dispersion, and can leave a molecule unbound on those structures, which acts as a false barrier to its landing, so its kinetics means little for bulky precursors.", "network": "The steps were listed by rule: the loss of each ligand, the scissions of small fragments, chosen transfers of H and of ligands, and the ways to volatile products. A step outside that list may be faster. A metal complex or silane that any of our cycles doses is taken only in the pose in which it lands, even where a step makes it on the face. Some have a form that is lower by 0.2 to about 2 eV, so such a step can be far too slow. No step here joins C* to C2*, which can matter. ", "rates": "Harmonic transition-state theory, on the adsorbates' own modes less a saddle's lowest, with those under 50 cm⁻¹ raised to that, and ideal gases with their full entropy. There's no tunnelling, and equivalent paths count once. Diffusion and a molecule's landing in its adsorbed state are assumed to have no barrier. An atom joins or leaves a solid, with no barrier, as a bare adatom. On a flat face a lone one usually lies well above the solid, so the last ligand may leave more easily at a real step or island. A metal atom can also do so with one of the face's O, as at a kink, and in a further run with one halogen. Either can give etching, which may or may not be real. Where DFT's layers of a compound film's own elements, or of Al or Zn, gather into islands, atoms also pass straight between those and the solids, which can speed etching as well as growth, though a step's values are a lone adatom's. Other atoms first have to leave theirs.", "simulation": "Our own mean-field rate equations, with 15 sites a nm² and nothing fitted to measurements, ran from the clean face for up to 100 cycles. Residues can go on building up for thousands, so even a growth that isn't marked as still changing may later fall, or stop. By-products never return, one with a metal, Si or B but no C or H leaves no faster than its vapour pressure in that functional allows (where it isn't also a reactant, and the calculated solids and 100 Pa of O2 can make it up; RPBE's is often many powers of ten above the others', and can give false etching), and the face keeps its structure. In a cycle, residues stay on top and block the face, and a solid that their chemical potentials favour is only noted. The precursor was also run by itself, on the steps that all its cycles on this face share, and once more with its metal's carbides, nitrides, oxides and phosphides free to grow and one atomic layer of the film within reach. Any carbon of its own can also become graphite, with no barrier, in a third such run, and in no other. In those three its own O, and its N except on a nitride, are crowded as its other fragments are. No other solid has a surface of its own, so the model can miss the growth of an oxide that ends a real window. The cycles ended sooner only where they repeated exactly, or were very slow to integrate. Any others are marked as still changing if their deposit varied by over 5% plus 0.005 atoms a nm² in the last 30, unless they swing. A swing's mean can depend on the time steps. Bare foreign adatoms that are under 1e-20 a site name no solid, unless the face also holds islands of them, or bare carbon chains.", "crowding": "A fragment's binding weakens as in DFT's layers of it, or of one with the same two or more atoms other than H, and steeply beyond the densest, which a small cell can make too sharp for a large ligand. Any other, and NH3, is raised by the layer's spreading pressure times its van der Waals footprint, and if it's volatile by at most its binding. Any attraction in DFT's layers is left out, unless single atoms gather into islands. A gas with a calculated vapour pressure counts as volatile above 1e-4 Pa, a sharp switch that can itself start or stop the growth. Only this cycle's own layers lend their curves, so another cycle on this face may crowd the same fragment differently. A molecule that may lie on top of the layer takes almost no room, so one that evaporates slowly can pile up past a layer. A metal complex's saddle is raised as its reactants are, and any other by the mean of its two sides. There are no hydrogen bonds between unlike species, so NH3 and H2O are hindered too much. In 5678 of our rev-vdW-DF2 calculations of a fragment or a saddle in a layer of another, made after this rule was chosen, the mean rise was 0.52 eV, and 0.80 eV by this rule, whose mean error was 0.50 eV (77% of the rises' mean size). 40% of those layers were of O, CO, Cl or F, and 75% on pure metals. A full layer can jam, since a step's products need their whole size in it, which can give a false lack of growth. Growth can be very sensitive to those sizes: making one residue 7% smaller cut one cycle's a hundredfold, and giving fragments that differ only in H their own sizes, in place of one, moved some onsets by over 200 K, in several functionals alike. The model also assumes that H crowds only H, that bare metal atoms crowd only each other, that a co-reactant's own O, N, halogen, Si, B, Al or Zn species crowd only each other (but for O beside a halide or oxide precursor), and that all the rest crowd each other. In DFT's layers those groups do crowd each other. The assumption stands in for a real layer's defects and for reactions on top of it, so the groups' amounts can add up to more than a real face holds. One further run has a single group."}, "checks_against_measurements": ["This model missed our pass mark against published processes (70% of each outcome right, and temperatures within 50 K, better than guessing their median and 75% in order). So did an earlier version, whose cases guided its changes. It ran at its own doses, on flat faces, and is fitted to no case, but wasn't built blind to any. Growth counted, self-limited or not, at any temperature that the paper tried, unless one foreign solid stayed favoured. The figures are rev-vdW-DF2's. Its new cases are too few for a pass. Of 6 processes that grew the metal, it grew it in 3, but all of those are just old cases with one more dose. In 6 that grew an oxide or a nitride, it grew no metal, but nothing else either. For 7 precursors, its temperatures of decomposition were a mean 219 K from the published ones (42% of the absolute temperature; +162 K with its sign), or 120 K (23%; +40 K) if their carbon can become graphite, against 85 K for guessing their median. Many of the published ones are only upper bounds, and one is disputed. On the old cases, which are no test of the changes, it grew the metal in 19 of the 24 that did (RPBE in 4, and rev-vdW-DF2 in 2 if every adsorbate crowds every other), and wrongly in 3 of the 11 that didn't. It was off by 78 K (16%; +58 K) in 18 lowest reported temperatures of growth, against 47 K for guessing, and by 267 K (50%; +255 K) in 8 of decomposition, or 126 K (24%; +37 K) with graphite, against 86 K. Temperatures outside 50 to 650 °C count as those ends, and without graphite 9 of the 15 precursors didn't decompose below 650 °C. Most of the processes that grew the metal burn the ligands of Ru, Rh or Ir, and none confirms the model's growth from a chloride, or of a silicide or an aluminide.", "Against the tabulated enthalpies of 26 whole reactions of 12 precursors (halides, carbonyls and RuO₄), for each molecule of precursor, the mean absolute error was 1.57 eV (47% of the mean size) in rev-vdW-DF2, 1.59 (47%) in r²SCAN+rVV10, 1.94 (57%) in optB88-vdW and 1.76 (52%) in RPBE. Every one was too far uphill in every method, so the methods' spread doesn't show this error. VASP repeated three of them in all but RPBE, and was a further 0.05 to 0.36 eV uphill (2% to 13% of the error). In rev-vdW-DF2, 93 differences between them of over 0.3 eV (5.1 on average) were 15% off, and 95% had the right sign. So rev-vdW-DF2 missed our pass mark (0.5 eV and 15%). For 3 that burn two precursors' ligands, the mean absolute error was 5.53 eV (8.9% of the mean size) in rev-vdW-DF2, 4.46 (7.1%) in r²SCAN+rVV10, 5.67 (9.1%) in optB88-vdW and 4.88 (7.8%) in RPBE. So rev-vdW-DF2 missed our pass mark (the same).", "Against 15 barriers of small molecules on Ru, Rh, Ir and NiAl, derived from measurements (three are those of functionals that match molecular beams, one of them RPBE), the mean absolute error was 0.41 eV (46% of the mean size) in rev-vdW-DF2, 0.50 (55%) in r²SCAN+rVV10, 0.35 (39%) in optB88-vdW and 0.16 (18%) in RPBE. On average rev-vdW-DF2 put the 7 from the gas 0.56 eV (77%) too low, the 5 splittings on the surface 0.29 eV (31%) too low and the 3 recombinations 0.28 eV (22%) too high. In rev-vdW-DF2, 29 differences between them of over 0.2 eV (0.87 on average) were 58% off, and 86% had the right sign. So rev-vdW-DF2 missed our pass mark (0.2 eV and 25%, with differences under 50% off and 85% right in sign). RPBE met it. Trends between faces are barely tested. No measured case had a halogen, a precursor or a large ligand, or was on Mo or a silicide.", "Against 9 binding energies of H, O and small molecules on Ru, Rh and Ir, derived from measurements, the mean absolute error was 0.33 eV (29% of the mean size) in rev-vdW-DF2, 0.49 (43%) in r²SCAN+rVV10, 0.33 (29%) in optB88-vdW and 0.29 (25%) in RPBE. In rev-vdW-DF2, all of them were too strong. RPBE's error is mostly that of NH₃ and two alkanes, which it binds too weakly or not at all. In rev-vdW-DF2, 7 differences between them of over 0.2 eV (0.61 on average) were 25% off, and 100% had the right sign. So rev-vdW-DF2 missed our pass mark (0.2 eV and 25%, with differences under 50% off and 85% right in sign). Trends between faces are barely tested. No measured case had a halogen, a precursor or a large ligand, or was on Mo or a compound."], "this_network": {"fragments": 66, "steps": {"with a saddle": 122, "with no saddle on their lowest proposed path": 2, "with an estimated top": 3, "dropped, since a fragment of theirs falls apart by itself": 1}, "layers": 12}, "how_steps_are_given": "Each functional's list is the reaction energy and the barrier (electronic, in eV), and log10 of the rate constant per second at 200, 300 and 400 °C. All are for the bare face, and count from reactants that lie apart, so crowding changes them. A rate is the constant times each reactant's coverage, and a landing's is for one site at its dose's pressure. The bonds and the prefactor are rev-vdW-DF2's, and the prefactor goes with the electronic barrier at 300 °C. The lists of fastest steps rank only scissions, chosen transfers and desorption, and not additions or most other reverse steps, which may be faster.", "cycle": {"simulation": "rev-vdW-DF2's at 400 °C", "outcome": "no growth of Mo, with solid MoO2 favoured", "route": "A closed route for one unit of film, which doesn't run at any useful rate. It's pieced together from the commonest steps in any of that simulation's cycles, with a preference for taking up a co-reactant and for ordinary by-products.", "net": {"reaction": "MoOF4(g) + 3 HCOOH(g) → Mo(s) + 3 CO2(g) + H2O(g) + 4 HF(g)", "electronic energy, and free energy at 200, 300 and 400 °C with each gas at 1 bar, in eV": {"rev-vdW-DF2": [1.3, -1.26, -1.76, -2.26], "r²SCAN+rVV10": [1.46, -1.1, -1.6, -2.1], "optB88-vdW": [1.55, -1.01, -1.51, -2.02], "RPBE": [0.91, -1.64, -2.15, -2.65]}, "agreement": "The functionals agree on the sign at 300 °C, where they differ by up to 0.64 eV, or 36% of its mean size.", "by_other_methods": {"about": "Enthalpy at 298 K, partly from measurement. The gases and the solid's free atoms are in each method, in Gaussians, with rev-vdW-DF2's vibrations. The atoms condense by their elements' measured enthalpies of sublimation (CRC Handbook, 2000), and a compound forms from its elements in rev-vdW-DF2. It has no spin–orbit coupling, whose lowering of a heavy atom would put deposition further downhill. No rate or simulation uses it. Against the tabulated enthalpies of 12 reductions of gaseous halides and oxides by H₂, the mean absolute error was 0.46 eV (20% of the mean size) in ωB97M-V, 0.55 (23%) in ωB97M(2) and 0.35 (15%) in CCSD(T). So ωB97M-V missed our pass mark (0.5 eV and 15%). On the 26 reactions by which the slabs' methods were checked, the mean absolute error was 0.72 eV (21% of the mean size) in ωB97M-V, 0.85 (25%) in ωB97M(2) and 0.32 (9.4%) in CCSD(T). On the 3 that burn ligands, the mean absolute error was 1.68 eV (2.7% of the mean size) in ωB97M-V, 1.68 (2.7%) in ωB97M(2) and 0.32 (2.1%) in CCSD(T) (on the 1 that gave a value). No scored case had Rh or Ir.", "enthalpy_at_25_°C_eV": {"CCSD(T)": -0.92, "ωB97M-V": -0.68, "ωB97M(2)": -0.28}}}, "doses": [{"dose": "MoOF4", "sum": "MoOF4(g) → Mo(s) + 4 F* + O*", "steps": [{"step": "MoOF4(g) → MoOF4*", "rev-vdW-DF2": [-3.61, 0.0, 3.8, 3.7, 3.7], "r²SCAN+rVV10": [-4.19, 0.0, 3.8, 3.7, 3.7], "optB88-vdW": [-3.7, 0.0, 3.8, 3.7, 3.7], "RPBE": [-2.01, 0.0, 3.8, 3.7, 3.7]}, {"step": "MoOF4* → MoOF3* + F*, with no saddle by assumption", "note": "Many starts of MoOF4* fell apart as they relaxed on the learned potential PET-MAD, so the simulation lets it split and rejoin with no saddle, beside any path that has one. DFT didn't test that.", "reaction_energy_eV": {"rev-vdW-DF2": -0.59, "r²SCAN+rVV10": -0.57, "optB88-vdW": -0.61, "RPBE": -0.79}}, {"step": "MoOF3* → MoOF2* + F*", "rev-vdW-DF2": [-0.16, 0.44, 8.0, 8.8, 9.4], "r²SCAN+rVV10": [-0.23, 0.38, 8.7, 9.4, 9.9], "optB88-vdW": [-0.16, 0.41, 8.3, 9.1, 9.6], "RPBE": [0.0, 0.64, 5.9, 7.0, 7.9], "bonds_at_the_saddle": "Mo–F 2.38 Å", "log10_prefactor": 12.7}, {"step": "MoOF2* → MoOF* + F*", "rev-vdW-DF2": [-0.32, 0.49, 7.6, 8.5, 9.1], "r²SCAN+rVV10": [-0.36, 0.48, 7.7, 8.6, 9.2], "optB88-vdW": [-0.32, 0.47, 7.8, 8.6, 9.2], "RPBE": [-0.27, 0.53, 7.1, 8.1, 8.8], "bonds_at_the_saddle": "Mo–F 2.51 Å", "log10_prefactor": 12.8}, {"step": "MoOF* → MoF* + O*", "rev-vdW-DF2": [-0.1, 0.67, 5.5, 6.8, 7.6], "r²SCAN+rVV10": [-0.15, 0.67, 5.6, 6.8, 7.7], "optB88-vdW": [-0.11, 0.65, 5.8, 7.0, 7.9], "RPBE": [-0.21, 0.56, 6.7, 7.7, 8.5], "bonds_at_the_saddle": "Mo–O 3.62 Å", "log10_prefactor": 12.7}, {"step": "MoF* → Mo* + F*", "rev-vdW-DF2": [0.16, 0.58, 6.5, 7.6, 8.3], "r²SCAN+rVV10": [0.12, 0.62, 6.1, 7.2, 8.0], "optB88-vdW": [0.13, 0.55, 6.8, 7.8, 8.5], "RPBE": [0.41, 0.72, 5.0, 6.3, 7.3], "bonds_at_the_saddle": "Mo–F 2.80 Å", "log10_prefactor": 12.7}, {"step": "Mo* → Mo(s)", "reaction_energy_eV": {"rev-vdW-DF2": -1.12, "r²SCAN+rVV10": -1.18, "optB88-vdW": -1.03, "RPBE": -0.99}}]}, {"dose": "HCOOH", "sum": "3 HCOOH(g) + 4 F* + O* → 3 CO2(g) + H2O(g) + 4 HF(g)", "steps": [{"step": "HCOOH(g) → HCOOH*", "times": "3", "rev-vdW-DF2": [-1.69, 0.0, 5.1, 5.0, 5.0], "r²SCAN+rVV10": [-1.93, 0.0, 5.1, 5.0, 5.0], "optB88-vdW": [-1.72, 0.0, 5.1, 5.0, 5.0], "RPBE": [-0.67, 0.0, 5.1, 5.0, 5.0]}, {"step": "HCOOH* + O* → HCOO* + OH*", "times": "3", "rev-vdW-DF2": [-0.02, 0.26, 11.0, 11.3, 11.5], "r²SCAN+rVV10": [-0.07, 0.23, 11.4, 11.6, 11.8], "optB88-vdW": [0.0, 0.32, 10.4, 10.8, 11.1], "RPBE": [0.04, 0.33, 10.3, 10.7, 11.0], "bonds_at_the_saddle": "O–H 1.27 Å, H–O 1.19 Å", "log10_prefactor": 13.6}, {"step": "HCOO* → CO2* + H*", "times": "3", "rev-vdW-DF2": [-0.12, 0.64, 7.9, 8.9, 9.6], "r²SCAN+rVV10": [-0.16, 0.66, 7.7, 8.7, 9.4], "optB88-vdW": [-0.09, 0.68, 7.5, 8.5, 9.3], "RPBE": [-0.12, 0.57, 8.7, 9.5, 10.1], "bonds_at_the_saddle": "C–H 1.59 Å", "log10_prefactor": 14.5}, {"step": "CO2* → CO2(g)", "times": "3", "rev-vdW-DF2": [1.55, 1.55, 0.1, 3.0, 5.0], "r²SCAN+rVV10": [1.77, 1.77, -2.2, 1.0, 3.3], "optB88-vdW": [1.54, 1.54, 0.2, 3.1, 5.1], "RPBE": [0.58, 0.58, 10.5, 11.6, 12.3], "log10_prefactor": 16.7}, {"step": "OH* + F* → HF* + O*", "times": "4", "rev-vdW-DF2": [0.56, 0.56, 8.2, 9.0, 9.6], "r²SCAN+rVV10": [0.71, 0.71, 6.9, 7.9, 8.7], "optB88-vdW": [0.62, 0.62, 7.7, 8.6, 9.2], "RPBE": [0.35, 0.44, 9.2, 9.9, 10.3], "bonds_at_the_saddle": "F–H 1.14 Å, H–O 1.24 Å", "log10_prefactor": 13.9}, {"step": "HF* → HF(g)", "times": "4", "rev-vdW-DF2": [0.32, 0.32, 10.9, 11.4, 11.7], "r²SCAN+rVV10": [0.41, 0.41, 9.9, 10.6, 11.0], "optB88-vdW": [0.32, 0.32, 10.8, 11.3, 11.6], "RPBE": [0.05, 0.05, 13.0, 13.1, 13.1], "log10_prefactor": 14.2}, {"step": "2 OH* → H2O* + O*", "rev-vdW-DF2": [0.32, 0.55, 8.0, 8.9, 9.5], "r²SCAN+rVV10": [0.41, 0.61, 7.4, 8.4, 9.1], "optB88-vdW": [0.34, 0.58, 7.7, 8.6, 9.2], "RPBE": [0.06, 0.52, 8.4, 9.2, 9.7], "bonds_at_the_saddle": "O–H 1.19 Å, H–O 1.23 Å", "log10_prefactor": 13.7}, {"step": "H2O* → H2O(g)", "rev-vdW-DF2": [0.68, 0.68, 8.4, 9.4, 10.2], "r²SCAN+rVV10": [0.79, 0.79, 7.2, 8.5, 9.3], "optB88-vdW": [0.69, 0.69, 8.3, 9.4, 10.1], "RPBE": [0.29, 0.29, 12.5, 12.9, 13.1], "log10_prefactor": 15.4}, {"step": "H* + O* → OH*", "times": "3", "rev-vdW-DF2": [1.12, 1.76, -4.9, -1.6, 0.7], "r²SCAN+rVV10": [1.17, 1.86, -5.9, -2.5, 0.0], "optB88-vdW": [1.12, 1.82, -5.4, -2.1, 0.3], "RPBE": [1.11, 1.74, -4.6, -1.4, 0.8], "bonds_at_the_saddle": "O–H 1.16 Å", "log10_prefactor": 13.9}]}]}, "competing_reactions": {"fastest_steps_of_each_reactant_and_ligand": {"MoOF4*": [{"step": "MoOF4* → MoOF3* + F*, with no saddle by assumption", "values": "as above"}, {"step": "MoOF4* → MoF4* + O*", "rev-vdW-DF2": [-0.93, 0.13, 11.3, 11.6, 11.8], "r²SCAN+rVV10": [-0.98, 0.12, 11.4, 11.6, 11.8], "optB88-vdW": [-0.93, 0.12, 11.5, 11.7, 11.8], "RPBE": [-0.93, 0.1, 11.7, 11.9, 12.0], "bonds_at_the_saddle": "Mo–O 2.60 Å", "log10_prefactor": 12.7}, {"step": "MoOF4* → MoOF3* + F*", "rev-vdW-DF2": [-0.59, 0.18, 10.6, 10.9, 11.2], "r²SCAN+rVV10": [-0.57, 0.09, 11.5, 11.7, 11.8], "optB88-vdW": [-0.61, 0.17, 10.7, 11.0, 11.2], "RPBE": [-0.79, 0.37, 8.5, 9.2, 9.7], "bonds_at_the_saddle": "Mo–F 2.42 Å", "log10_prefactor": 12.5}, {"step": "MoOF4* → MoOF4(g)", "rev-vdW-DF2": [3.61, 3.61, -20.1, -13.5, -8.9], "r²SCAN+rVV10": [4.19, 4.19, -26.3, -18.6, -13.3], "optB88-vdW": [3.7, 3.7, -21.1, -14.4, -9.7], "RPBE": [2.01, 2.01, -3.1, 0.5, 3.0], "log10_prefactor": 18.2}], "HCOOH*": [{"step": "HCOOH* → HCO* + OH*", "rev-vdW-DF2": [-1.5, 0.25, 11.0, 11.5, 11.7], "r²SCAN+rVV10": [-1.63, 0.28, 10.7, 11.2, 11.5], "optB88-vdW": [-1.49, 0.22, 11.3, 11.7, 12.0], "RPBE": [-1.39, 0.21, 11.4, 11.8, 12.0], "bonds_at_the_saddle": "C–O 1.89 Å", "log10_prefactor": 13.7}, {"step": "HCOOH* + O* → HCOO* + OH*", "values": "as above"}, {"step": "HCOOH* → COOH* + H*", "rev-vdW-DF2": [-0.42, 0.42, 10.2, 10.8, 11.2], "r²SCAN+rVV10": [-0.53, 0.41, 10.3, 10.9, 11.3], "optB88-vdW": [-0.34, 0.49, 9.4, 10.1, 10.7], "RPBE": [-0.51, 0.29, 11.6, 12.0, 12.2], "bonds_at_the_saddle": "C–H 1.40 Å", "log10_prefactor": 14.5}, {"step": "HCOOH* → HCOOH(g)", "rev-vdW-DF2": [1.69, 1.69, 0.1, 3.2, 5.3], "r²SCAN+rVV10": [1.93, 1.93, -2.5, 1.0, 3.5], "optB88-vdW": [1.72, 1.72, -0.2, 2.9, 5.0], "RPBE": [0.67, 0.67, 11.0, 12.1, 12.9], "log10_prefactor": 18.0}]}, "the_precursor_alone": {"about": "One dose and purge of the precursor on the clean face at 400 °C, in rev-vdW-DF2's simulation.", "gases_given_off_less_taken_up_per_nm2": {"MoOF4(g)": -6.8, "MoF5(g)": 2.8, "MoO2F2(g)": 0.8, "MoOF3(g)": 0.39, "MoF4(g)": 0.15}, "left_on_each_nm2": {"F*": 9.5, "O*": 4.8}, "doubt": "For its gases to leave at 400 °C, the model's crowding has to weaken their binding: MoF5's by at least 1.3 eV, MoO2F2's by at least 1.5 eV and MoOF3's by at least 1.5 eV. On a real face they may stay, or react in another way.", "one_of_its_routes": "MoOF4(g) → 1/5 Mo(s) + 4/5 MoF5(g) + O*", "steps": [{"step": "MoOF4(g) → MoOF4*", "values": "as above"}, {"step": "MoOF4* → MoF4* + O*", "times": "4/5", "values": "as above"}, {"step": "MoOF4* → MoOF3* + F*, with no saddle by assumption", "times": "1/5", "values": "as above"}, {"step": "MoOF3* → MoF3* + O*", "times": "1/5", "rev-vdW-DF2": [-0.43, 0.38, 8.9, 9.6, 10.1], "r²SCAN+rVV10": [-0.48, 0.34, 9.3, 9.9, 10.3], "optB88-vdW": [-0.42, 0.37, 9.0, 9.6, 10.1], "RPBE": [-0.37, 0.45, 8.1, 8.9, 9.5], "bonds_at_the_saddle": "Mo–O 2.86 Å", "log10_prefactor": 12.9}, {"step": "MoF3* → MoF2* + F*", "times": "1/5", "rev-vdW-DF2": [-0.44, 0.35, 9.0, 9.7, 10.1], "r²SCAN+rVV10": [-0.51, 0.34, 9.2, 9.8, 10.2], "optB88-vdW": [-0.47, 0.33, 9.2, 9.8, 10.3], "RPBE": [-0.25, 0.53, 7.1, 8.1, 8.8], "bonds_at_the_saddle": "Mo–F 2.26 Å", "log10_prefactor": 12.8}, {"step": "MoF2* → MoF* + F*", "times": "1/5", "rev-vdW-DF2": [0.3, 0.93, 4.0, 5.7, 6.9], "r²SCAN+rVV10": [0.25, 0.94, 3.9, 5.6, 6.8], "optB88-vdW": [0.3, 0.93, 4.0, 5.7, 7.0], "RPBE": [0.15, 0.79, 5.5, 6.9, 8.0], "bonds_at_the_saddle": "Mo–F 2.29 Å", "log10_prefactor": 13.9}, {"step": "MoF* → Mo* + F*", "times": "1/5", "values": "as above"}, {"step": "MoF4* + F* → MoF5*, with no saddle by assumption", "times": "4/5", "note": "Many starts of MoF5* fell apart as they relaxed on the learned potential PET-MAD, so the simulation lets it split and rejoin with no saddle, beside any path that has one. DFT didn't test that.", "reaction_energy_eV": {"rev-vdW-DF2": 0.63, "r²SCAN+rVV10": 0.6, "optB88-vdW": 0.64, "RPBE": 0.44}}, {"step": "MoF5* → MoF5(g)", "times": "4/5", "rev-vdW-DF2": [4.0, 4.0, -23.3, -16.0, -11.0], "r²SCAN+rVV10": [4.52, 4.52, -28.8, -20.6, -14.8], "optB88-vdW": [4.08, 4.08, -24.1, -16.7, -11.6], "RPBE": [2.62, 2.62, -8.6, -3.9, -0.6], "log10_prefactor": 19.2}, {"step": "Mo* → Mo(s)", "times": "1/5", "values": "as above"}]}, "by_thermodynamics": {"about": "Each reactant's most favourable overall reaction by itself or with the film, whatever its rate, among the calculated solids and this network's gases, by rev-vdW-DF2's free energy at 300 °C.", "MoOF4": "none", "HCOOH": {"reaction": "3 Mo(s) + HCOOH(g) → Mo2C(s) + MoO2(s) + H2(g)", "electronic energy, and free energy at 200, 300 and 400 °C with each gas at 1 bar, in eV": {"rev-vdW-DF2": [-2.92, -2.76, -2.68, -2.61], "r²SCAN+rVV10": [-3.05, -2.89, -2.81, -2.74], "optB88-vdW": [-3.18, -3.03, -2.95, -2.87], "RPBE": [-1.71, -1.56, -1.48, -1.4]}, "agreement": "The functionals agree on the sign at 300 °C, where they differ by up to 1.47 eV, or 59% of its mean size."}}, "decomposition_in_the_gas": {"method": "Single points in Gaussian bases in our DFT code, on PBE0-D3(BJ) structures, for the single steps that a search with the learned potential OrbMol-v2 found likeliest. Saddles have transition-state theory's rates, and bonds that break without one a ceiling, from rejoining at every collision. The rates are for 10 Pa of the vapour in 100 Pa of N2, and are forward ones alone, so less is lost where the products rejoin. Surfaces, chains and routes of several steps aren't counted, and can be far faster. Against 5 measured rates of silanes' and aluminium alkyls' eliminations at high pressure, the rates were off by a mean factor of 18.1 in ωB97M-V, 19.8 in PBE0-D3(BJ) and 86.0 in r²SCAN-D4. As free-energy barriers, in ωB97M-V, 8 differences between them of over 0.2 eV (0.68 on average) were 29% off, and 100% had the right sign. So ωB97M-V missed our pass mark (tenfold, with differences under 50% off and 85% right in sign). No transition metal's rate was checked, nor the slowing at low pressure. These rates aren't in the simulation.", "MoOF4": {"fastest_at_400_°C": "MoOF4 → MoOF3 + F", "log10 of a ceiling on the calculated channels' forward rate per second at 200, 300 and 400 °C": {"ωB97M-V": [-27.2, -19.4, -14.2], "PBE0-D3(BJ)": [-27.4, -19.6, -14.3], "r²SCAN-D4": [-32.3, -23.6, -17.5], "ωB97M(2)": [-28.7, -20.7, -15.2], "CCSD(T)": [-27.8, -19.9, -14.6]}}, "HCOOH": {"fastest_at_400_°C": "HCOOH → H2O + CO", "log10 of the calculated channels' forward rate per second at 200, 300 and 400 °C": {"ωB97M-V": [-18.4, -13.1, -9.4], "PBE0-D3(BJ)": [-18.0, -12.8, -9.1], "r²SCAN-D4": [-16.7, -11.7, -8.2], "ωB97M(2)": [-18.3, -13.0, -9.3], "CCSD(T)": [-18.4, -13.1, -9.3]}}}}, "simulated_growth": {"about": "Simulated every 25 °C. Growth is the metal's atoms a nm² in the last cycle, and counts from 0.15. It's unlimited, as in chemical vapour deposition, if it's over 30 or if a dose of the precursor by itself still deposits over a quarter as much after 200 to 1,900 s of it, on the shared steps, which lack any traps or routes that this cycle's add. That deposit may then still be changing, by tenfold or more. What one reactant deposits otherwise is named at about that share, and etching is a net loss of the metal. Such rates assume an endless supply of gas. Self-limited growth needn't be saturated, since the cycle may clear the residues that stop a reactant by itself. A window is where growth is self-limited, the metal's share of the deposit is within 9 at.% of the film's, the precursor doesn't go on depositing with its residues, and no foreign solid is named. One is named only if it's favoured at the end of every dose (in unlimited growth, of the precursor's), among the elements and the incomplete set of compounds, nearly all binary, that were calculated. The face also has to hold over one atom a nm² of each of its foreign elements, even if only in whole ligands, so a solid may be favoured within a window too. Of several, the one that gains most for each of its atoms is named, though another may be more stable. Where the cycles swing, and no solid passes that test in all of them, one that passes it in over half of them is named. All four functionals put every checked deposition from a halide, a carbonyl or RuO4 too far uphill, by about half of its enthalpy's mean size, so a lack of growth, or etching, may be false even where they agree.", "doubt": "Near or below the simulated amounts of C* and O*, DFT's layers rebuild the face or react, so their saturation is unsure, and a real face may go on reacting.", "rev-vdW-DF2": {"outcomes": {"50 to 75 °C": "no growth of Mo", "100 to 275 °C": "no growth of Mo, with solid C favoured", "300 to 650 °C": "no growth of Mo, with solid MoO2 favoured"}, "°C": [100, 150, 200, 250, 300, 350, 400], "Mo in a cycle": [0, 0, 0, 0, 0, 0, 0], "Mo from the precursor alone": [0, 0, 0, 0, 0, 0, 0], "where_the_layer_swings_from_cycle_to_cycle_so_that_the_last_ones'_mean_is_given": "100 °C", "at_400_°C_where_the_cycles_give_no_growth": {"left_on_each_nm2": {"O*": 14}}}, "r²SCAN+rVV10": {"outcomes": {"50 to 75 °C": "no growth of Mo", "100 to 325 °C": "no growth of Mo, with solid C favoured", "350 to 650 °C": "no growth of Mo, with solid MoO2 favoured"}, "°C": [100, 150, 200, 250, 300, 350, 400], "Mo in a cycle": [0, 0, 0, 0, 0, 0, 0], "Mo from the precursor alone": [0, 0, 0, 0, 0, 0, 0], "earlier_cycles_that_did_grow_where_the_last_doesn't,_if_ten_or_more": {"100 °C": 32}, "where_the_layer_swings_from_cycle_to_cycle_so_that_the_last_ones'_mean_is_given": "125 °C", "at_400_°C_where_the_cycles_give_no_growth": {"left_on_each_nm2": {"O*": 14}}}, "optB88-vdW": {"outcomes": {"50 °C": "no growth of Mo", "75 °C": "self-limited growth", "100 to 275 °C": "no growth of Mo, with solid C favoured", "300 to 650 °C": "no growth of Mo, with solid MoO2 favoured"}, "°C": [100, 150, 200, 250, 300, 350, 400], "Mo in a cycle": [0, 0, 0, 0, 0, 0, 0], "Mo from the precursor alone": [0, 0, 0, 0, 0, 0, 0], "at_50_°C_where_the_cycles_give_no_growth": {"left_on_each_nm2": {"H*": 14, "MoO2F2*": 4.3, "MoO2F*": 0.51}, "most_limiting_step": "MoO2F2* → MoO2F2(g), in the dose and purge of MoOF4. Its barrier on the bare face is 4.08 eV. Made ten times faster both ways, it raises the growth a few cycles later from 0.00024 to 0.02, the most of 21 tried that pile up no residue. Over the last 20 of 200 more cycles the mean growth is 0.02 with that haste, and 0.00024 without."}}, "RPBE": {"outcomes": {"50 to 525 °C": "no growth of Mo", "550 to 650 °C": "etching"}, "°C": [100, 150, 200, 250, 300, 350, 400], "Mo in a cycle": [0, 0, 0, 0, 0, 0, 0], "Mo from the precursor alone": [0, 0, 0, 0, 0, 0, 0], "at_400_°C_where_the_cycles_give_no_growth": {"left_on_each_nm2": {"O*": 14}}}, "rev-vdW-DF2, if every adsorbate crowds every other": {"50 °C": "no growth of Mo, with solid C favoured", "75 °C": "no growth of Mo", "100 to 275 °C": "no growth of Mo, with solid C favoured", "300 °C": "no growth of Mo, with solid MoO2 favoured", "325 to 350 °C": "no growth of Mo", "375 to 650 °C": "no growth of Mo, with solid MoO2 favoured"}, "rev-vdW-DF2, if a metal atom can join or leave the film with one halogen, as at a kink": {"50 to 75 °C": "self-limited growth, with solid C favoured", "100 to 275 °C": "no growth of Mo, with solid C favoured", "300 to 650 °C": "no growth of Mo, with solid MoO2 favoured"}}, "one_simulated_cycle": {"about": "Cycle 100 of rev-vdW-DF2's simulation at 400 °C, on each nm². Only the largest amounts are given.", "doses": [{"dose": "MoOF4", "gases_given_off_less_taken_up": {}, "left_after_its_purge": {"O*": 14}}, {"dose": "HCOOH", "gases_given_off_less_taken_up": {"HCOOH(g)": -0.081, "CO2(g)": 0.081, "H2(g)": 0.081}, "left_after_its_purge": {"O*": 14}}]}, "simulated_window_up_to_400_°C": {"rev-vdW-DF2": "none", "r²SCAN+rVV10": "none", "optB88-vdW": "75 °C", "RPBE": "none", "agreement": "The functionals disagree on whether there is one.", "rev-vdW-DF2, if every adsorbate crowds every other": "none", "rev-vdW-DF2, if a metal atom can join or leave the film with one halogen, as at a kink": "none"}}